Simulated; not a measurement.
{"formula": "SrV6O11", "space_group": "P6_3/mmc", "property": "a calculation that gave no result", "of": {"calculation": "a slab", "settings": {"faces": 3, "most_electrons": 2100, "hybrid_electrons": 1200, "states": true, "thickness": 12, "hybrid": false}, "face": "(1 0 -1 1)", "cut": "1 of 3"}, "method": {"name": "a slab, for the crystal as relaxed in r²SCAN", "program": "dft"}, "notes": ["Those differ slightly, which adds to the error of any difference between the runs, and can by itself fail a check.", "The remaining notes are on the crystal's structure and ground state.", "Without a U, r²SCAN can turn an insulating oxide or halide with moments into a metal.", "r²SCAN can give a metal moments that are too large, or that the real one lacks, and can choose the wrong order."], "caution": "The crystal's structure or ground state is in some doubt; see the notes after the results.", "structure": {"cell": {"a": 5.785, "c": 13.053}, "sites": [["Sr", "2c", "1/3", "2/3", 0.25], ["V", "2d", "1/3", "2/3", 0.75], ["V", "4e", 0, 0, 0.1475], ["V", "6g", 0.5, 0, 0], ["O", "4f", "1/3", "2/3", 0.5864], ["O", "6h", 0.8495, 0.699, 0.25], ["O", "12k", 0.1721, 0.3442, 0.0811]], "relaxed_in": "r²SCAN", "starting_structure": "a measured one from the Crystallography Open Database"}, "ground_state": {"method": "r²SCAN", "program": "dft", "energy_above_hull_meV_per_atom": 0, "magnetic_order": "ferromagnetic"}, "notes_on_the_results": {"notes": ["The slab of (1 0 -1 1) gave no values. A run needed more time or memory than it was given.", "The remaining notes are on the crystal's structure and ground state.", "The crystal's relaxation began in space group P6_3mc with 36 atoms in the primitive cell, and ended within 0.03 Å of the higher symmetry of space group P6_3/mmc.", "Learned potentials relaxed some other structures of this formula and put them higher, and DFT didn't calculate them, so one may still be lower.", "The V ions lie on a symmetry axis and, by a rough count from the net moment, may have their d level partly filled, and no run started from a Jahn–Teller distortion that alternates from ion to ion. So r²SCAN could have missed a gap that needs such a distortion, or an order of the orbitals or charges."]}, "run_times": {"this_calculation": ["The learned potential PET-OMat, first guess at the structure, which DFT may not use (36 atoms): 9 s on 4 vCPUs (Intel Xeon).", "The learned potential PET-OMat, screening and relaxations of candidate slabs, 6 runs: from 8 s (at most 96 atoms) to 6.8 min (at most 163 atoms, 7 faces) on 16 vCPUs (AMD EPYC), summing to 16 min.", "r²SCAN relaxation in a fixed cell, 3 runs (spin-polarised, cell with vacuum): from 77 s (36 atoms, 49 k-points, 8 steps) to 20 min (108 atoms, 21 k-points, 14 steps) on 16 vCPUs (AMD EPYC), summing to 34 min.", "r²SCAN single point, 3 runs (36 atoms, spin-polarised): from 73 s (100 k-points, cell with vacuum) to 6.0 min (650 k-points) on 16 vCPUs (AMD EPYC), summing to 8.4 min.", "r²SCAN single point, 3 runs (108 atoms, spin-polarised, cell with vacuum): from 6.9 min to 12 min (both of those: 50 k-points) on 32 vCPUs (AMD EPYC), summing to 27 min.", "r²SCAN relaxation in a fixed cell, unfinished, 2 runs (108 atoms, 21 k-points, spin-polarised, cell with vacuum): 8.3 h each on 16 vCPUs (AMD EPYC).", "r²SCAN relaxation in a fixed cell (108 atoms, 21 k-points, spin-polarised, cell with vacuum, 16 steps): 8.1 h on 16 vCPUs (AMD EPYC).", "r²SCAN single point (36 atoms, 560 k-points, spin-polarised): 48 min on 16 vCPUs (AMD EPYC).", "Together these used 440 vCPU-hours."]}}